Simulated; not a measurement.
{"formula": "PdPt3Zn", "space_group": "P2_1/m", "property": "orbital make-up of the electronic states", "method": {"name": "r²SCAN, with Löwdin's projections of the states", "program": "our DFT code", "known_error": "In our tests on 61 crystals, our DFT code and VASP agreed within 0.05 eV on a centre and 1 point on a share nine times in ten, but another choice of orbitals often changes a share by 10 to 60% of itself, and typically moves a centre by 0.1 eV, or by 0.3 for an early metal's d and 0.7 for a metal's p."}, "notes": ["Our DFT code projects the states on free atoms' orbitals, made orthogonal by Löwdin's method, and our own script averages over energy, so counts and shares are approximate.", "A shell's centre is the mean energy of the middle 80% of its filled states, over all its element's atoms, and its marks are the means around their 10% and 90% points. Its count includes its share of the bonds, so a formally empty shell has one too.", "In our tests against measurement (in arXiv:1505.05245 and arXiv:2007.11150), r²SCAN put the d states of Zn and Cd 1.6 to 3.2 eV too high.", "Energies are from the Fermi level, and states are counted down to −12 eV, or −17 for Zn 3d. A shell may have gaps between its marks, so its centre is a mean and needn't be a level. Weight in a distant band can pull a mark far out, and the centre too.", "Densities of states are of both spins, and are converged to about 5%, except beside narrow peaks and in dips. Those at the Fermi level are averaged over about 0.1 eV, so beside a steep edge they take in its tail.", "The rest of the states lies in shells that aren't named, such as most elements' outer s, or in no orbital, as between the atoms. Most metals' empty p shells aren't projected on, so their neighbours' counts and shares take in part of that weight.", "These states are calculated without spin–orbit coupling, which would split Pt 5d."], "values": {"filled_shells": {"Pd 4d": {"electrons_per_atom": 9.3, "centre_eV": -2.78, "lower_mark_eV": -5.3, "upper_mark_eV": -0.7}, "Pt 5d": {"electrons_per_atom": 9.1, "centre_eV": -3.12, "lower_mark_eV": -5.7, "upper_mark_eV": -0.5}, "Zn 3d": {"electrons_per_atom": 10.0, "centre_eV": -7.18, "lower_mark_eV": -7.5, "upper_mark_eV": -6.1}}, "states_at_the_fermi_level_per_eV_per_atom": 1.12, "mean_states_per_eV_per_atom_in_ranges_from_the_fermi_level": {"−1.5 to 0 eV": 1.27, "−0.3 to 0 eV": 1.57, "0 to 0.3 eV": 0.71, "0 to 1.5 eV": 0.41}, "shares_at_the_fermi_level_percent": {"Pt 5d": 75, "Pd 4d": 18, "the rest": 7}, "states_at_the_fermi_level_per_eV_per_atom_of_its_element": {"Pd 4d": 1.01, "Pt 5d": 1.4, "Zn 3d": 0.01}}, "structure": {"cell": {"a": 4.748, "b": 4.585, "c": 7.214, "beta": 107.83}, "sites": [["Pd", "2e", 0.2384, 0.25, 0.2921], ["Pt", "2e", 0.4266, 0.25, 0.7014], ["Pt", "2e", 0.6481, 0.25, 0.0887], ["Pt", "2e", 0.8305, 0.25, 0.49], ["Zn", "2e", 0.0284, 0.25, 0.8863]], "relaxed_in": "r²SCAN", "starting_structure": "a calculated one from the Alexandria database"}, "ground_state": {"method": "r²SCAN", "program": "our DFT code", "energy_above_hull_meV_per_atom": 100, "magnetic_order": "none"}, "notes_on_the_results": {"notes": ["Within 1.5 eV of the Fermi level the density of states, per eV and atom and averaged over about 0.1 eV, is highest (1.66) at −0.20 eV. Within 1.5 eV of the Fermi level it is lowest (0.30) at the upper end of that range."]}, "run_times": {"this_property": ["Our DFT code, r²SCAN single point with density of states (10 atoms, 320 k-points, 2,100-point k-mesh for the density of states): 69 s on 16 vCPUs (Intel Xeon)."]}}